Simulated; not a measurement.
{"formula": "Cu2HgSiTe2S2", "space_group": "C2", "property": "point defect", "of": {"defect": "Fe on Cu's site"}, "method": {"name": "DD-RSH-CAM supercell at one k-point, with the atoms held where r²SCAN left them after a search in PBEsol, and corrected for its size", "program": "VASP 6.6.1, with our DFT code for the band gap and the permittivities, and pydefect 0.10.1 for the correction", "known_error": "Only four levels of V to Ni in semiconductors were checked, which were 0.5 eV from measured ones on average and up to 1.2."}, "notes": ["Charges from +3 to −1 were calculated, in a supercell of 48 atoms whose images lie 10.8 Å apart. There, at one mean-value k-point, away from Γ, VASP relaxed 25 defect structures with PBEsol, and then, with r²SCAN, the best at each charge that the defect held. A relaxation stops, often at its first step in the second functional, once it is predicted to gain under 4 meV more in the first or 8 meV in the second, and that gain is counted. One that runs out of steps may have up to 50 meV left. The size correction (after Kumagai and Oba) uses a static permittivity of 12.1 to 15.4 by axis, from our DFT code's perturbation theory with r²SCAN. That functional gives this crystal a direct gap of only 0.39 eV, so the permittivity is a rough one, from a coarse k-mesh that avoids the points of high symmetry.", "Where Fe has a partly filled d or f shell, its levels are less sure, since its structures and spins come from semilocal functionals, and a hybrid too can misplace such a shell.", "Only the nearest neighbours are listed, so longer bonds may be left out.", "The remaining notes are on the crystal's structure and ground state.", "r²SCAN puts Cu's and Ag's filled d levels too high, so such a compound's gap is typically 0.6 to 1.1 eV too narrow, and can close."], "caution": "Some of these results are doubtful; see the notes after them.", "structure": {"cell": {"a": 12.314, "b": 5.816, "c": 5.8, "beta": 116.01}, "sites": [["Cu", "4c", 0.2499, 0, 0.3033], ["Hg", "2a", 0, 0.5007, 0], ["Si", "2b", 0, 0.0482, 0.5], ["Te", "4c", 0.1412, 0.7927, 0.861], ["S", "4c", 0.1261, 0.2376, 0.4032]], "relaxed_in": "r²SCAN", "starting_structure": "a calculated one from the Open Quantum Materials Database"}, "values": {"host_band_gap_eV": 1.29, "stable_charges": [1, 0], "further_charges_may_be_stable": true, "transition_levels": [{"charges": "+1/0", "above_valence_band_eV": null, "below_conduction_band_eV": null}]}, "ground_state": {"method": "r²SCAN", "program": "our DFT code", "energy_above_hull_meV_per_atom": 76, "magnetic_order": "none"}, "notes_on_the_results": {"notes": ["Those differ slightly, which adds to the error of any difference between the runs, and can by itself fail a check.", "VASP then ran DD-RSH-CAM on four of the defect's structures and on the perfect cell, with the atoms held. Those are the states that were stable in r²SCAN or might become so, with any other spin that lay lowest in PBEsol but that neither of the two could hold, and the hybrid hasn't tested any other charge. The valence-band top is the perfect cell's highest level, moved by r²SCAN's step from its k-point to the true top, and the gap of 1.3 eV is DD-RSH-CAM's by our DFT code. These values leave out spin–orbit coupling, which narrows the ground state's gap by 0.04 eV. DD-RSH-CAM's share of exact exchange falls from 100% at short range to 9% at long range, which is the inverse of the crystal's electronic permittivity, and is half way between at 0.4 Å. In our tests DD-RSH-CAM gives Cu₂O its measured gap, but makes those of CuCl, CuBr and CuI 0.5 to 0.8 eV too wide.", "As the Fermi level rises through the gap, the defect's charge goes from +1 to 0. (+1/0) isn't settled: at a charge of 0, a further electron may well be held like the one before it, but this method can't show by how much. It isn't known whether the defect can turn negative.", "Counting from the valence-band top, the study from r²SCAN's energies, in HSE06's gap of 1.0 eV, has (+1/0) at 0.82 eV. That puts (+1/0) 0.19 eV below HSE06's conduction-band bottom.", "At a charge of +1, with four unpaired electrons and 98% of the atoms' spin on one Fe, it has 2 S at 2.34 Å and 2 Te at 2.65 to 2.68 Å, where Cu had 2 S at 2.30 Å and 2 Te at 2.60 Å.", "In DD-RSH-CAM some of the charge is in a band at a charge of +3 and 0, so those are left out.", "These further numbers aren't settled. A state at a charge of 0 isn't counted, since some of the charge is in a band. If it is counted, then by DD-RSH-CAM's own states, at +3, +2, +1 and 0, (+1/0) lies 0.41 eV inside the conduction band. The energy of so spread an electron depends on the cell. At its one k-point, the perfect crystal's lowest empty level lies 0.63 eV above the conduction-band bottom, and the electron gains up to 0.17 eV by exchange with itself."]}, "run_times": {"this_property": ["Our DFT code, r²SCAN DFPT permittivity and Born charges with their ground state (8 atoms, 216 k-points, further k-points of its own for the field's response): 97 s on 16 vCPUs (AMD EPYC).", "Our DFT code, RPA@r²SCAN dielectric matrix at one q-point with its ground state (8 atoms, 4 k-points, 779 empty bands, 150 eV screening cutoff): 18 s on 16 vCPUs (AMD EPYC).", "Our DFT code, DD-RSH-CAM single point (8 atoms, 75 k-points): 81 s on 16 vCPUs (AMD EPYC).", "Our DFT code, DD-RSH-CAM's screened stand-in single point with band energies (8 atoms, 75 k-points, bands at 2 k-points): 2.0 min on 16 vCPUs (AMD EPYC).", "Our DFT code, r²SCAN single point (8 atoms, 48 k-points): 9 s on 4 vCPUs (AMD EPYC).", "Our DFT code, HSE06 single point with band energies (8 atoms, 75 k-points, bands at 2 k-points): 3.2 min on 16 vCPUs (Intel Xeon).", "Our DFT code, r²SCAN single point with band energies (8 atoms, 5×5×5 k-mesh, bands at 4 k-points): 17 s on 4 vCPUs (AMD EPYC).", "Our DFT code, r²SCAN DFPT permittivity and Born charges with their ground state (8 atoms, 50 k-points): 2.5 min on 16 vCPUs (AMD EPYC).", "Our DFT code, r²SCAN DFPT Γ-point phonons with their ground state (8 atoms, 50 k-points): 13 min on 16 vCPUs (Intel Xeon).", "pydefect, finite-size charge corrections, 29 runs: 2 to 3 s each on 4 vCPUs (AMD EPYC), summing to 74 s.", "Its runs, timed or not, include those on the perfect crystal, and the semilocal search for the defect's structures."]}}